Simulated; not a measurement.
{"series": "Ions by the loss of Cl from PtCl(CO)ₙ, in the gas", "what_changes": "the number of CO ligands, n", "about": "These values are gathered from the members' own records, and the series may have further members that aren't given here. A pair of members is compared in the methods that have both. The methods disagree on it if two put it in opposite orders, each by more than any stated margin, and it's otherwise too close to tell if one is within that margin. Signs are counted likewise. A percentage is null where the mean size is within the margin. Agreement between methods doesn't show that they're right.", "quantities": [{"quantity": "the threshold at 0 K of dissociative attachment, with the electron on what is lost, in eV", "methods_and_checks": ["A threshold is the least energy that an electron has to bring for the parts at rest, with no barrier or resonance calculated, and a negative one means that the step gives out energy. Single points in PySCF, in a triple-zeta basis with diffuse functions (quadruple zeta for CCSD(T)), on ωB97X-D3(BJ) structures, with a shared spin–orbit shift and, unless the value is vertical, zero-point energy. A member may never have been made. Each ion has the lowest form that any start reached. Other isomers weren't searched for, and may lie lower. Thresholds of attachment aren't checked against measurements."], "members": [{"member": "e⁻ + PtCl → Pt + Cl⁻", "note": "The singlet of Pt lies too close to its triplet to be sure of its spin.", "ωB97M-V": -0.18, "PBE0-D3(BJ)": -0.18, "r²SCAN-D4": -0.17, "B2GP-PLYP-D3(BJ)": -0.26, "CCSD(T)": -0.27}, {"member": "e⁻ + PtCl(CO) → Pt(CO) + Cl⁻", "note": "The spin–orbit shift, which is only rough for a transition metal's ions, is 0.31 eV for this value.", "ωB97M-V": -0.27, "PBE0-D3(BJ)": -0.3, "r²SCAN-D4": -0.4, "B2GP-PLYP-D3(BJ)": -0.53, "CCSD(T)": -0.55}, {"member": "e⁻ + PtCl(CO)2 → Pt(CO)2 + Cl⁻", "ωB97M-V": -1.45, "PBE0-D3(BJ)": -1.36, "r²SCAN-D4": -1.26, "B2GP-PLYP-D3(BJ)": -1.59, "CCSD(T)": -1.57}], "agreement": {"margin": 0.05, "all methods": {"on_each_member's_sign": {"agree": 3, "disagree": 0}, "on_each_pair's_order": {"agree": 3, "disagree": 0}}, "PBE0-D3(BJ) against ωB97M-V": {"on_each_member's_sign": {"agree": 3, "disagree": 0}, "on_each_pair's_order": {"agree": 3, "disagree": 0}, "mean_difference": 0.02, "mean_absolute_difference_as_percent_of_the_mean_size": 6.3, "mean_absolute_difference_in_changes_between_members_as_percent_of_their_mean_size": 9.4}, "r²SCAN-D4 against ωB97M-V": {"on_each_member's_sign": {"agree": 3, "disagree": 0}, "on_each_pair's_order": {"agree": 3, "disagree": 0}, "mean_difference": 0.0233, "mean_absolute_difference_as_percent_of_the_mean_size": 17.4, "mean_absolute_difference_in_changes_between_members_as_percent_of_their_mean_size": 25.2}, "B2GP-PLYP-D3(BJ) against ωB97M-V": {"on_each_member's_sign": {"agree": 3, "disagree": 0}, "on_each_pair's_order": {"agree": 3, "disagree": 0}, "mean_difference": -0.16, "mean_absolute_difference_as_percent_of_the_mean_size": 25.3, "mean_absolute_difference_in_changes_between_members_as_percent_of_their_mean_size": 14.2}, "CCSD(T) against ωB97M-V": {"on_each_member's_sign": {"agree": 3, "disagree": 0}, "on_each_pair's_order": {"agree": 3, "disagree": 0}, "mean_difference": -0.163, "mean_absolute_difference_as_percent_of_the_mean_size": 25.8, "mean_absolute_difference_in_changes_between_members_as_percent_of_their_mean_size": 15.0}}}, {"quantity": "the threshold at 0 K of dissociative ionisation, in eV", "methods_and_checks": ["A threshold is the least energy that an electron has to bring for the parts at rest, with no barrier or resonance calculated, and a negative one means that the step gives out energy. Single points in PySCF, in a triple-zeta basis with diffuse functions (quadruple zeta for CCSD(T)), on ωB97X-D3(BJ) structures, with a shared spin–orbit shift and, unless the value is vertical, zero-point energy. A member may never have been made. Each ion has the lowest form that any start reached. Other isomers weren't searched for, and may lie lower. The check that follows covers only the members that are marked as within it. On 16 measured thresholds of dissociative ionisation (of halomethanes, three hydrides and three carbonyls), ωB97M-V is off by a mean of 0.25 eV (2.1%), which passes the limit of 3% that was set beforehand, as do its trends."], "members": [{"member": "e⁻ + PtCl → Pt⁺ + Cl + 2 e⁻", "ωB97M-V": 12.07, "PBE0-D3(BJ)": 12.33, "r²SCAN-D4": 12.58, "B2GP-PLYP-D3(BJ)": 12.17, "CCSD(T)": 12.11}, {"member": "e⁻ + PtCl(CO) → Pt(CO)⁺ + Cl + 2 e⁻", "ωB97M-V": 12.19, "PBE0-D3(BJ)": 12.38, "r²SCAN-D4": 12.63, "B2GP-PLYP-D3(BJ)": 12.33, "CCSD(T)": 12.27}, {"member": "e⁻ + PtCl(CO)2 → Pt(CO)2⁺ + Cl + 2 e⁻", "ωB97M-V": 10.85, "PBE0-D3(BJ)": 11.17, "r²SCAN-D4": 11.61, "B2GP-PLYP-D3(BJ)": 11.1, "CCSD(T)": 11.03}], "agreement": {"margin": 0.05, "all methods": {"on_each_member's_sign": {"agree": 3, "disagree": 0}, "on_each_pair's_order": {"agree": 2, "disagree": 0, "too_close_to_tell": 1}}, "PBE0-D3(BJ) against ωB97M-V": {"on_each_member's_sign": {"agree": 3, "disagree": 0}, "on_each_pair's_order": {"agree": 2, "disagree": 0, "too_close_to_tell": 1}, "mean_difference": 0.257, "mean_absolute_difference_as_percent_of_the_mean_size": 2.2, "mean_absolute_difference_in_changes_between_members_as_percent_of_their_mean_size": 9.7}, "r²SCAN-D4 against ωB97M-V": {"on_each_member's_sign": {"agree": 3, "disagree": 0}, "on_each_pair's_order": {"agree": 2, "disagree": 0, "too_close_to_tell": 1}, "mean_difference": 0.57, "mean_absolute_difference_as_percent_of_the_mean_size": 4.9, "mean_absolute_difference_in_changes_between_members_as_percent_of_their_mean_size": 23.9}, "B2GP-PLYP-D3(BJ) against ωB97M-V": {"on_each_member's_sign": {"agree": 3, "disagree": 0}, "on_each_pair's_order": {"agree": 3, "disagree": 0}, "mean_difference": 0.163, "mean_absolute_difference_as_percent_of_the_mean_size": 1.4, "mean_absolute_difference_in_changes_between_members_as_percent_of_their_mean_size": 11.2}, "CCSD(T) against ωB97M-V": {"on_each_member's_sign": {"agree": 3, "disagree": 0}, "on_each_pair's_order": {"agree": 3, "disagree": 0}, "mean_difference": 0.1, "mean_absolute_difference_as_percent_of_the_mean_size": 0.9, "mean_absolute_difference_in_changes_between_members_as_percent_of_their_mean_size": 10.4}}}, {"quantity": "the threshold at 0 K of dissociative attachment, with the electron on what remains, in eV", "methods_and_checks": ["A threshold is the least energy that an electron has to bring for the parts at rest, with no barrier or resonance calculated, and a negative one means that the step gives out energy. Single points in PySCF, in a triple-zeta basis with diffuse functions (quadruple zeta for CCSD(T)), on ωB97X-D3(BJ) structures, with a shared spin–orbit shift and, unless the value is vertical, zero-point energy. A member may never have been made. Each ion has the lowest form that any start reached. Other isomers weren't searched for, and may lie lower. Thresholds of attachment aren't checked against measurements."], "members": [{"member": "e⁻ + PtCl → Pt⁻ + Cl", "note": "ωB97M-V is 0.54 eV from CCSD(T) for this value, so the main value is unsure.", "ωB97M-V": 1.67, "PBE0-D3(BJ)": 1.44, "r²SCAN-D4": 1.32, "B2GP-PLYP-D3(BJ)": 1.28, "CCSD(T)": 1.13}, {"member": "e⁻ + PtCl(CO) → Pt(CO)⁻ + Cl", "note": "ωB97M-V is 0.55 eV from CCSD(T) for this value, so the main value is unsure.", "ωB97M-V": 2.34, "PBE0-D3(BJ)": 2.08, "r²SCAN-D4": 1.9, "B2GP-PLYP-D3(BJ)": 1.78, "CCSD(T)": 1.78}, {"member": "e⁻ + PtCl(CO)2 → Pt(CO)2⁻ + Cl", "ωB97M-V": 1.31, "PBE0-D3(BJ)": 1.1, "r²SCAN-D4": 1.12, "B2GP-PLYP-D3(BJ)": 1.04, "CCSD(T)": 1.1}], "agreement": {"margin": 0.05, "all methods": {"on_each_member's_sign": {"agree": 3, "disagree": 0}, "on_each_pair's_order": {"agree": 2, "disagree": 0, "too_close_to_tell": 1}}, "PBE0-D3(BJ) against ωB97M-V": {"on_each_member's_sign": {"agree": 3, "disagree": 0}, "on_each_pair's_order": {"agree": 3, "disagree": 0}, "mean_difference": -0.233, "mean_absolute_difference_as_percent_of_the_mean_size": 13.2, "mean_absolute_difference_in_changes_between_members_as_percent_of_their_mean_size": 4.9}, "r²SCAN-D4 against ωB97M-V": {"on_each_member's_sign": {"agree": 3, "disagree": 0}, "on_each_pair's_order": {"agree": 3, "disagree": 0}, "mean_difference": -0.327, "mean_absolute_difference_as_percent_of_the_mean_size": 18.4, "mean_absolute_difference_in_changes_between_members_as_percent_of_their_mean_size": 24.3}, "B2GP-PLYP-D3(BJ) against ωB97M-V": {"on_each_member's_sign": {"agree": 3, "disagree": 0}, "on_each_pair's_order": {"agree": 3, "disagree": 0}, "mean_difference": -0.407, "mean_absolute_difference_as_percent_of_the_mean_size": 22.9, "mean_absolute_difference_in_changes_between_members_as_percent_of_their_mean_size": 28.2}, "CCSD(T) against ωB97M-V": {"on_each_member's_sign": {"agree": 3, "disagree": 0}, "on_each_pair's_order": {"agree": 2, "disagree": 0, "too_close_to_tell": 1}, "mean_difference": -0.437, "mean_absolute_difference_as_percent_of_the_mean_size": 24.6, "mean_absolute_difference_in_changes_between_members_as_percent_of_their_mean_size": 34.0}}}]}